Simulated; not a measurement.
{"formula": "Tm2YbS4", "space_group": "Pnma", "property": "Bader charges", "method": {"name": "r²SCAN, with Bader's analysis of the density", "program": "our DFT code", "known_error": "In our tests on ten compounds of lanthanides with 4f in the core, our DFT code's charge on the lanthanide was 0.03 to 0.08 e higher than VASP's, and no other element's differed by more."}, "notes": ["A Bader charge is not an oxidation state: in a salt it's usually smaller, and in an alloy it also counts how the atoms share the space.", "Our own script averages the atoms' charges, and gives any maximum of the density on a bond between two like atoms of a non-metal or metalloid to those atoms.", "Electrons between the atoms, as in an electride, count as an atom's unless the density has a maximum there.", "The values leave out spin–orbit coupling.", "The remaining notes are on the crystal's structure and ground state.", "Tm is calculated as trivalent, with its 4f electrons held in the core, so their moment and levels are left out. Its PAW file is pslibrary's, regenerated with an added f projector that was set by agreement with VASP.", "r²SCAN binds trivalent Yb too weakly, by about 0.6 eV for each Yb atom beyond its usual error, and divalent YbCl₂ by 0.4, in our tests against measurement.", "The ground state's values with spin–orbit coupling are our DFT code's without it, plus the changes that VASP finds in r²SCAN, since our DFT code can't add it with our PAW files that hold 4f electrons in the core."], "caution": "The crystal's structure or ground state is in some doubt; see the notes after the results.", "structure": {"cell": {"a": 12.743, "b": 3.817, "c": 12.891}, "sites": [["Tm", "4c", 0.1083, 0.25, 0.0813], ["Tm", "4c", 0.1465, 0.25, 0.7017], ["Yb", "4c", 0.3692, 0.25, 0.9163], ["S", "4c", 0.0331, 0.25, 0.8811], ["S", "4c", 0.2164, 0.25, 0.2632], ["S", "4c", 0.2555, 0.25, 0.5237], ["S", "4c", 0.4714, 0.25, 0.1161]], "relaxed_in": "r²SCAN", "starting_structure": "a calculated one from the Materials Project"}, "values": {"mean_charges_e": {"Tm": 1.96, "Yb": 1.61, "S": -1.38}, "mean_basin_volumes_Å3": {"Tm": 14.3, "Yb": 16.0, "S": 28.0}}, "ground_state": {"method": "r²SCAN", "program": "our DFT code", "energy_above_hull_meV_per_atom": 0, "magnetic_order_without_the_4f_moments_of_Tm": "ferromagnetic", "kind_of_order_is_decided_in_this_method": false}, "notes_on_the_results": {"notes": ["The remaining notes are on the crystal's structure and ground state.", "The magnetic order is undecided, since no order with opposed spins was tried. DFT often gives a metal weak moments, outside its 4f shells, that the real one lacks, so this one's may not be real. In the real crystal, ordered 4f spins can induce such weak moments, and set their order.", "r²SCAN puts ytterbium's filled 4f states too high, which often closes a gap, and then makes its magnetic order unreliable. In that functional the crystal's electrons nearly fill whole bands, so the real one may well be a semiconductor.", "Spin–orbit coupling takes the ground state's density of states at the Fermi level from 0.34 to 0.65 per eV per atom. So large a change may come from a sharp peak, and is then unreliable.", "The moments vanish in a run with spin–orbit coupling, so the magnetic order that is given may exist only without it.", "Its moment on Yb probably comes from its 4f states lying too high, since divalent Yb has none."]}, "run_times": {"this_property": ["Our DFT code, r²SCAN single point with Bader charges (28 atoms, 144 k-points, spin-polarised): 3.1 min on 16 vCPUs (AMD EPYC)."]}}